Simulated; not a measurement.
{"formula": "ScNiPt4Ga2", "space_group": "P4/mmm", "property": "magnetic moments under pressure", "method": {"name": "r²SCAN, from cells of slightly less and more volume with the shape and atoms relaxed, at 0 K", "program": "dft", "known_error": "In our tests of r²SCAN on three strongly magnetic metals, the net moment's fall with pressure was within 12% of the measured one in two of them, but three times too small in YFe₂, and in 29 crystals whose d ln m/d ln V was 1 or more, another meta-GGA found no magnetic order in half, and typically differed by a factor of two in the rest."}, "notes": ["The values leave out spin–orbit coupling."], "caution": "The crystal's structure or ground state is in some doubt; see the notes after the results.", "values": {"log_moment_slope_with_log_volume": null, "hydrostatic_bulk_modulus_GPa": 195}, "structure": {"cell": {"a": 4.019, "c": 7.279}, "sites": [["Sc", "1a", 0, 0, 0], ["Ni", "1d", 0.5, 0.5, 0.5], ["Pt", "4i", 0, 0.5, 0.2591], ["Ga", "1b", 0, 0, 0.5], ["Ga", "1c", 0.5, 0.5, 0]], "relaxed_in": "r²SCAN", "starting_structure": "a calculated one from the Open Quantum Materials Database"}, "ground_state": {"method": "r²SCAN", "program": "dft", "energy_above_hull_meV_per_atom": 82, "magnetic_order": "ferromagnetic", "kind_of_order_is_decided_in_this_method": false}, "notes_on_the_results": {"notes": ["With 2% less and more volume (steps of 0.02 in ln V), and the shape and atoms relaxed, in the same magnetic order, the pressure changes by +4.11 and −3.71 GPa, which is a bulk modulus of 195 GPa. Each 1% of volume changes a by 0.35% and c by 0.31%.", "The moments are lost when squeezed, so no slope is given. From the squeezed cell to the stretched one, the integral of the spin density's size is 0.020, 0.055 and 0.077 μB per atom.", "The remaining notes are on the crystal's structure and ground state.", "The magnetic order is undecided, since the lowest states are too close to rank with confidence. DFT often gives a metal weak moments that the real one lacks, so this one's may not be real.", "Spin–orbit coupling takes the ground state's largest spin moment from 0.17 to 0.09 μB."]}, "run_times": {"this_property": ["r²SCAN relaxation in a fixed cell, 9 runs (8 atoms, 720 k-points, spin-polarised): from 15 s (1 step) to 48 s (3 steps) on 16 vCPUs (Intel Xeon), summing to 3.8 min."]}}